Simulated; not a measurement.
{"formula": "Y2O3", "space_group": "Ia-3", "property": "a dopant's or impurity's charge states, levels and formation energy", "of": {"defect": "Ta on Y's site", "site": ["Y", "24d", 0.2826, 0, 0.25]}, "series": ["Guests on Y's site in Y2O3 (Ia-3)", "Ta on Y's site in different crystals"], "results": {"r²SCAN": {"method": {"name": "r²SCAN supercell at one k-point, searched from several starting structures in PBEsol, corrected for its size, and set against HSE06's band edges, with the energies of the states that are stable or nearly so from a larger supercell of 160 atoms", "program": "VASP 6.6.1 for the supercells and the alignment of the band edges, and our DFT code for the host's permittivities, gap in HSE06 and competing phases, with our own scripts for the search, the relaxations and the size correction", "known_error": "As it's run here, against 33 measured levels of 4d and 5d metals on a site (21 in Si or Ge), this method was 0.18 eV off on average, or 14% of the gap (35% at worst), and mostly too high, where guessing mid-gap is 26% off. Any that it didn't find in the gap (5) count as at its edge. That passed our mark. The tests of the method as it's run here weren't blind: the calculation, and our rules for which values count, were refined after results on those cases had been seen, though nothing was fitted to them. Formation energies were checked only for 8 interstitial 3d metals in Si, and were 0.43 eV (16%) from measured ones on average, and mostly too low.", "formation_energies": "They are VASP's, all lowered by 0.12 eV, which is our DFT code's difference from it on single points at a charge of +2, each with its own elements. That is because VASP's PAW files here are lighter."}, "values": {"host_band_gap_in_HSE06_eV": 5.65, "stable_charges": [2, 0, -1], "further_charges_may_be_stable": true, "transition_levels": [{"charges": "+2/0", "above_valence_band_eV": 4.62, "below_conduction_band_eV": 1.03}, {"charges": "0/-1", "above_valence_band_eV": 5.15, "below_conduction_band_eV": 0.51}], "formation_energy_with_fermi_level_at_valence_band_top_eV": {"+2": -7.15, "+1": -2.52, "0": 2.09, "-1": 7.24, "-2": 12.92}, "formation_energy_with_fermi_level_in_mid_gap_eV": -1.49, "growth_for_these_energies": {"favours_the_defect": "most", "chemical_potentials_from_elements_at_0_K_eV": {"Ta": 0.0, "Y": -2.59}, "in_equilibrium_with": ["elemental Ta", "solid Y₃TaO₇ from the Materials Project"]}, "unpaired_electrons": {"+2": 0, "0": 0, "-1": 1}, "capture_of_a_carrier": {"charge_before": 0, "captures": "hole", "zero_phonon_line_eV": 4.62, "relaxation_energy_eV": 1.45, "mean_phonon_energy_meV": 43, "huang_rhys_factor": null, "classical_barrier_to_nonradiative_capture_eV": 1.72, "emission_peak_if_radiative_eV": 3.16, "emission_width_at_300_K_eV": 0.71}}, "bader_charges": {"method": "Bader's partition of r²SCAN's density in our DFT code, on VASP's structures and spins, in units of e. They are usually much smaller than formal charges.", "by_the_cell's_charge": {"+2": {"guest": 2.99, "atom_that_it_replaces": 2.21, "nearest_neighbours": [{"element": "O", "count": 6, "mean_charge": -1.4, "in_the_perfect_crystal": -1.47}]}, "0": {"guest": 2.03, "atom_that_it_replaces": 2.21, "nearest_neighbours": [{"element": "O", "count": 5, "mean_charge": -1.42, "in_the_perfect_crystal": -1.47}]}, "−1": {"guest": 1.59, "atom_that_it_replaces": 2.21, "nearest_neighbours": [{"element": "O", "count": 4, "mean_charge": -1.44, "in_the_perfect_crystal": -1.47}]}}}, "second_code": {"method": "Our DFT code repeated the stable states in r²SCAN as single points on VASP's structures and spins, with its own PAW files and its own energies of the elements. It then searched each for a lower electronic state, with the spin free and the atoms held. The structures, the band edges, any change in a larger supercell and any hydrogen-like estimate are taken from the first calculation, so those aren't checked.", "levels_above_valence_band": {"(+2/0)": {"VASP_eV": 4.62, "dft_eV": 4.65, "difference_as_percent_of_the_gap": 0.5}, "(0/−1)": {"VASP_eV": 5.15, "dft_eV": 5.16, "difference_as_percent_of_the_gap": 0.2}}, "formation_energy_from_the_elements_in_mid_gap": {"VASP_eV": 1.22, "dft_eV": 1.1, "difference_as_percent": -10.1}, "search_by_charge": {"+2": "It found no state more than 0.05 eV lower.", "0": "It found no state more than 0.05 eV lower.", "−1": "It found no state more than 0.05 eV lower."}}, "g0w0": {"method": "Our DFT code ran G₀W₀ from r²SCAN, without spin–orbit coupling, on the host's own cell, with a k-mesh of 2×2×2, and on the defect's closed shells, with the supercell's 80 sites and one k-point. A closed shell's quasiparticle gives the level with the atoms held, and our own code corrects that for the cell's size, taking its charge as a point. VASP's energy of the relaxation that follows is added where an electron leaves, and subtracted where one arrives. A level that takes several electrons at once is the mean of its steps. These levels weren't converged in the cell's size or checked against measurements, and a d or f level can depend strongly on the functional from which G₀W₀ starts.", "host's_gap_eV": 6.19, "levels": {"(+2/0)": {"r²SCAN's_level_as_percent_of_HSE06's_gap": 82, "G₀W₀'s_level_above_its_valence_band_eV": 4.94, "as_percent_of_its_gap": 80, "steps": [{"from_charge": 2, "to_charge": 1, "G₀W₀'s_level_with_the_atoms_held_eV": 5.78, "r²SCAN's_relaxation_energy_eV": 0.75, "change_in_a_larger_supercell_eV": -0.04}, {"from_charge": 0, "to_charge": 1, "G₀W₀'s_level_with_the_atoms_held_eV": 3.41, "r²SCAN's_relaxation_energy_eV": 1.45, "change_in_a_larger_supercell_eV": 0.03}]}, "(0/−1)": {"r²SCAN's_level_as_percent_of_HSE06's_gap": 91, "G₀W₀'s_level_above_its_valence_band_eV": 5.56, "as_percent_of_its_gap": 90, "steps": [{"from_charge": 0, "to_charge": -1, "G₀W₀'s_level_with_the_atoms_held_eV": 6.32, "r²SCAN's_relaxation_energy_eV": 0.77, "change_in_a_larger_supercell_eV": 0.01}]}}}}, "HSE06": {"method": {"name": "HSE06 supercell at one k-point, with the atoms relaxed from where r²SCAN left them after a search in PBEsol, and also from where the other hybrid did, and corrected for its size, with r²SCAN's changes of energy in a larger supercell of 160 atoms", "program": "Our DFT code, after the semilocal runs in VASP 6.6.1, with our own scripts for the search, the relaxations and the size correction", "known_error": "As it's run here, against 33 measured levels of 4d and 5d metals on a site (21 in Si or Ge), this method was 0.12 eV off on average, or 10% of the gap (32% at worst), and mostly too high, where guessing mid-gap is 26% off. Any that it didn't find in the gap (6) count as at its edge. That passed our mark. The tests of the method as it's run here weren't blind: the calculation, and our rules for which values count, were refined after results on those cases had been seen, though nothing was fitted to them."}, "values": {"host_band_gap_eV": 5.65, "stable_charges": [2, 1, 0, -1], "transition_levels": [{"charges": "+2/+1", "above_valence_band_eV": 4.66, "below_conduction_band_eV": 1.0}, {"charges": "+1/0", "above_valence_band_eV": 4.66, "below_conduction_band_eV": 0.99}, {"charges": "0/-1", "above_valence_band_eV": 5.2, "below_conduction_band_eV": 0.46}], "capture_of_a_carrier": {"charge_before": 1, "captures": "hole", "zero_phonon_line_eV": 4.66, "relaxation_energy_eV": 1.08, "mean_phonon_energy_meV": 74, "huang_rhys_factor": 14.6, "classical_barrier_to_nonradiative_capture_eV": 2.96, "emission_peak_if_radiative_eV": 3.57, "emission_width_at_300_K_eV": 0.7}}}, "DD-RSH-CAM": {"method": {"name": "DD-RSH-CAM supercell at one k-point, with the atoms relaxed from where r²SCAN left them after a search in PBEsol, and also from where the other hybrid did, and corrected for its size, with r²SCAN's changes of energy in a larger supercell of 160 atoms", "program": "Our DFT code, after the semilocal runs in VASP 6.6.1, with our own scripts for the search, the relaxations and the size correction", "known_error": "As it's run here, against 31 measured levels of 4d and 5d metals on a site (21 in Si or Ge), this method was 0.17 eV off on average, or 13% of the gap (32% at worst), and mostly too high, where guessing mid-gap is 25% off. Any that it didn't find in the gap (6) count as at its edge. That passed our mark. It gave no value for 2 more. The tests of the method as it's run here weren't blind: the calculation, and our rules for which values count, were refined after results on those cases had been seen, though nothing was fitted to them."}, "values": {"host_band_gap_eV": 7.08, "stable_charges": [2, 1, 0, -1, -2], "transition_levels": [{"charges": "+2/+1", "above_valence_band_eV": 5.64, "below_conduction_band_eV": 1.44}, {"charges": "+1/0", "above_valence_band_eV": 5.73, "below_conduction_band_eV": 1.35}, {"charges": "0/-1", "above_valence_band_eV": 6.26, "below_conduction_band_eV": 0.82}, {"charges": "-1/-2", "above_valence_band_eV": 6.84, "below_conduction_band_eV": 0.24}], "capture_of_a_carrier": {"charge_before": 1, "captures": "hole", "zero_phonon_line_eV": 5.64, "relaxation_energy_eV": 1.25, "mean_phonon_energy_meV": 75, "huang_rhys_factor": 16.8, "classical_barrier_to_nonradiative_capture_eV": 3.84, "emission_peak_if_radiative_eV": 4.39, "emission_width_at_300_K_eV": 0.76}}}}, "agreement": "The functionals r²SCAN, HSE06 and DD-RSH-CAM agree that this defect can turn positive (a donor level) or negative (an acceptor level), but not on its charges: in r²SCAN it is stable at a charge of +2, 0 and −1; in HSE06 at +2, +1, 0 and −1; in DD-RSH-CAM at +2, +1, 0, −1 and −2. A level counts here however deep it is, and needn't dope the crystal. Further charges may be stable in r²SCAN. Of the levels that can be compared, (0/−1) differs most: r²SCAN, HSE06 and DD-RSH-CAM put it 91%, 92% and 88% of the way up their gaps, and differ by 4% of the gap. These results aren't independent: the hybrids start from r²SCAN's structures and spins, or from each other's, and try no other charge, and r²SCAN takes HSE06's band edges.", "formation_energy_from_the_elements_in_mid_gap": {"about": "The guest comes from its element at 0 K, and any atom that it replaces returns to its own, so no compound limits their chemical potentials. The Fermi level is in the middle of HSE06's gap, and each method has its own lowest charge there. The elements have r²SCAN's structures and magnetic orders in each method, but for weak moments and moves worth under 0.05 eV, and any change that r²SCAN found in a larger supercell is added in each. Unless it's noted otherwise, the r²SCAN and rev-vdW-DF2 values are VASP's, shifted by our DFT code's difference from it on single points in r²SCAN. The HSE06 value comes from the same code and supercells as its levels, with no dispersion forces. The rev-vdW-DF2 value comes from single points in VASP on r²SCAN's structures and spins, at each charge within 0.5 eV of the lowest in r²SCAN. HSE06's and rev-vdW-DF2's formation energies haven't been checked against measurements. HSE06's value rests on elemental Ta and Y, and a hybrid is poorly suited to a metal with partly filled d bands.", "r²SCAN": {"program": "VASP, shifted towards our DFT code", "charge": 2, "energy_eV": 1.1}, "HSE06": {"program": "our DFT code", "charge": 2, "energy_eV": 1.06, "by_charge_with_fermi_level_at_valence_band_top_eV": {"+2": -4.59, "+1": 0.06, "0": 4.73, "−1": 9.92}}, "rev-vdW-DF2": {"program": "VASP, shifted towards our DFT code", "charge": 2, "energy_eV": 1.36}, "agreement": {"on_the_sign": "they agree", "spread_eV": 0.3, "spread_as_percent_of_the_mean_size": 26}}, "explaining_quantities": {"about": "These are for the first supercell, and the charges that came out stable, except those whose energy is only an estimate. Each functional relaxes from the last one's structure, and stops once it's predicted to gain under 8 meV more (16 in r²SCAN, after its first step), so distances may be a few hundredths of an Å off its own minimum, or still the last one's. One k-point can split bonds that should be equal, by as much as 6% for a soft centre in a narrow gap, and so a splitting of that size doesn't show a real distortion. A guest's move off its site may be false too. Orbitals are Kohn–Sham ones at the supercell's one k-point, which misses the band edges, and count from that functional's own valence-band top with no correction for the cell's charge, so they aren't transition levels. The nearest atoms needn't all be bonded.", "host_band_edges_on_r²SCAN's_structure_with_the_mean_potentials_aligned": {"r²SCAN": {"valence_band_top_eV": 0.0, "conduction_band_bottom_eV": 4.67}, "HSE06": {"valence_band_top_eV": -0.74, "conduction_band_bottom_eV": 4.92}}, "host_static_permittivity_in_r²SCAN_principal_values": [12.8, 12.8, 12.8], "r²SCAN": {"moments_and_shares": "within VASP's atomic spheres", "nearest_atoms_of_the_replaced_atom_Å": {"O": [2.25, 2.25, 2.27, 2.27, 2.33, 2.33]}, "by_charge": {"+2": {"no_atom_moved_in_this_functional": true, "nearest_atoms_Å": {"O": [1.99, 1.99, 2.0, 2.0, 2.12, 2.12]}, "guest_off_its_site_Å": 0.03, "largest_move_of_a_host_atom_Å": 0.28, "the_cell's_moment_μB": 0, "highest_filled_orbital": {"eV": -0.07, "percent_on_the_guest": 0}, "lowest_empty_orbital": {"eV": 4.51, "percent_on_the_guest": 66}}, "0": {"nearest_atoms_Å": {"O": [1.97, 1.98, 2.03, 2.1, 2.31, 3.14]}, "guest_off_its_site_Å": 0.54, "largest_move_of_a_host_atom_Å": 0.35, "the_cell's_moment_μB": 0, "highest_filled_orbital": {"eV": 3.03, "percent_on_the_guest": 54}, "lowest_empty_orbital": {"eV": 4.65, "percent_on_the_guest": 59}}, "-1": {"nearest_atoms_Å": {"O": [1.97, 2.06, 2.07, 2.21, 2.42, 3.23]}, "guest_off_its_site_Å": 0.63, "largest_move_of_a_host_atom_Å": 0.36, "the_cell's_moment_μB": 1, "moment_on_the_guest_μB": 0.5, "highest_filled_orbital": {"eV": 3.85, "percent_on_the_guest": 62}, "lowest_empty_orbital": {"eV": 4.91, "percent_on_the_guest": 60}}}}, "HSE06": {"moments_and_shares": "Hirshfeld's and Voronoi's, in our DFT code", "nearest_atoms_of_the_replaced_atom_Å": {"O": [2.25, 2.25, 2.27, 2.27, 2.33, 2.33]}, "by_charge": {"+2": {"nearest_atoms_Å": {"O": [1.98, 1.98, 1.99, 1.99, 2.11, 2.11]}, "guest_off_its_site_Å": 0.03, "largest_move_of_a_host_atom_Å": 0.3, "the_cell's_moment_μB": 0, "highest_filled_orbital": {"eV": -0.07, "percent_on_the_guest": 0}, "lowest_empty_orbital": {"eV": 5.8, "percent_on_the_guest": 37}}, "+1": {"nearest_atoms_Å": {"O": [2.01, 2.01, 2.09, 2.09, 2.23, 2.23]}, "guest_off_its_site_Å": 0.04, "largest_move_of_a_host_atom_Å": 0.28, "the_cell's_moment_μB": 1, "moment_on_the_guest_μB": 0.71, "highest_filled_orbital": {"eV": 4.33, "percent_on_the_guest": 59}, "lowest_empty_orbital": {"eV": 5.96, "percent_on_the_guest": 6}}, "0": {"nearest_atoms_Å": {"O": [1.97, 1.97, 2.02, 2.09, 2.32, 3.15]}, "guest_off_its_site_Å": 0.54, "largest_move_of_a_host_atom_Å": 0.36, "the_cell's_moment_μB": 0, "highest_filled_orbital": {"eV": 3.46, "percent_on_the_guest": 46}, "lowest_empty_orbital": {"eV": 5.84, "percent_on_the_guest": 36}}, "-1": {"nearest_atoms_Å": {"O": [1.96, 2.06, 2.06, 2.22, 2.44, 3.22]}, "guest_off_its_site_Å": 0.61, "largest_move_of_a_host_atom_Å": 0.36, "the_cell's_moment_μB": 1, "moment_on_the_guest_μB": 0.64, "highest_filled_orbital": {"eV": 4.3, "percent_on_the_guest": 54}, "lowest_empty_orbital": {"eV": 6.0, "percent_on_the_guest": 8}}}}, "DD-RSH-CAM": {"moments_and_shares": "Hirshfeld's and Voronoi's, in our DFT code", "nearest_atoms_of_the_replaced_atom_Å": {"O": [2.25, 2.26, 2.27, 2.27, 2.32, 2.32]}, "by_charge": {"+2": {"nearest_atoms_Å": {"O": [1.97, 1.97, 1.99, 1.99, 2.09, 2.09]}, "guest_off_its_site_Å": 0.04, "largest_move_of_a_host_atom_Å": 0.3, "the_cell's_moment_μB": 0, "highest_filled_orbital": {"eV": -0.07, "percent_on_the_guest": 0}, "lowest_empty_orbital": {"eV": 7.36, "percent_on_the_guest": 14}}, "+1": {"nearest_atoms_Å": {"O": [2.0, 2.0, 2.1, 2.1, 2.22, 2.22]}, "guest_off_its_site_Å": 0.04, "largest_move_of_a_host_atom_Å": 0.28, "the_cell's_moment_μB": 1, "moment_on_the_guest_μB": 0.74, "highest_filled_orbital": {"eV": 4.49, "percent_on_the_guest": 62}, "lowest_empty_orbital": {"eV": 7.43, "percent_on_the_guest": 2}}, "0": {"nearest_atoms_Å": {"O": [1.96, 1.97, 2.02, 2.07, 2.31, 3.19]}, "guest_off_its_site_Å": 0.55, "largest_move_of_a_host_atom_Å": 0.39, "the_cell's_moment_μB": 0, "highest_filled_orbital": {"eV": 3.98, "percent_on_the_guest": 47}, "lowest_empty_orbital": {"eV": 7.44, "percent_on_the_guest": 14}}, "-1": {"nearest_atoms_Å": {"O": [1.96, 2.07, 2.07, 2.22, 2.43, 3.23]}, "guest_off_its_site_Å": 0.6, "largest_move_of_a_host_atom_Å": 0.38, "the_cell's_moment_μB": 1, "moment_on_the_guest_μB": 0.7, "highest_filled_orbital": {"eV": 4.67, "percent_on_the_guest": 58}, "lowest_empty_orbital": {"eV": 7.49, "percent_on_the_guest": 3}}, "-2": {"nearest_atoms_Å": {"O": [1.93, 2.0, 2.11, 2.24, 3.08], "Y": [3.17]}, "guest_off_its_site_Å": 0.8, "largest_move_of_a_host_atom_Å": 0.42, "the_cell's_moment_μB": 0, "highest_filled_orbital": {"eV": 5.15, "percent_on_the_guest": 43}, "lowest_empty_orbital": {"eV": 7.55, "percent_on_the_guest": 2}}}}}, "structure": {"host": {"relaxed_in": "r²SCAN", "relaxed_by": "our DFT code", "cell": {"a": 10.609}, "sites": [["Y", "8a", 0, 0, 0], ["Y", "24d", 0.2826, 0, 0.25], ["O", "48e", 0.0983, 0.1408, 0.6299]], "starting_structure": "a measured one from the Crystallography Open Database"}, "defect_in_r²SCAN": {"supercell_vectors_Å": [[0.0, 0.0, -10.609], [0.0, 10.609, 0.0], [10.609, 0.0, 0.0]], "the_16_nearest_atoms_from_the_guest_by_charge_Å": {"+2": [["O", 0.61, 1.25, -1.42], ["O", 0.6, -1.26, 1.42], ["O", -1.49, -0.9, -1.01], ["O", -1.48, 0.9, 1.01], ["O", 1.16, 1.34, 1.16], ["O", 1.16, -1.34, -1.16], ["Y", -0.36, 2.29, 2.65], ["Y", -0.36, -2.29, -2.64], ["Y", 2.31, 0.0, -2.67], ["Y", 2.31, -0.01, 2.67], ["Y", 2.29, 2.67, -0.33], ["Y", 2.29, -2.67, 0.33], ["O", 3.63, 1.05, -1.16], ["O", 3.63, -1.06, 1.16], ["Y", -3.02, 0.04, -2.65], ["Y", -3.02, -0.05, 2.66]], "0": [["O", -1.28, -1.31, -0.74], ["O", -1.29, 0.49, 1.42], ["O", 1.14, 0.97, -1.37], ["O", 1.3, 0.97, 1.32], ["O", 1.37, -1.64, -0.87], ["O", 1.21, -1.92, 2.17], ["Y", -0.2, 2.57, -2.26], ["Y", 2.58, 2.28, -0.08], ["Y", -0.09, 1.9, 2.93], ["Y", -2.68, 2.23, 0.57], ["Y", 2.61, -0.4, -2.36], ["Y", -0.07, -2.65, -2.35], ["Y", -2.69, -0.28, -2.33], ["O", -1.24, 1.01, -3.5], ["Y", 2.54, -0.42, 2.91], ["Y", 2.48, -2.97, 0.67]], "-1": [["O", -1.25, 0.37, 1.48], ["O", -1.25, -1.46, -0.73], ["O", 1.22, 0.91, -1.41], ["O", 1.44, 0.91, 1.41], ["O", 1.45, -1.74, -0.85], ["O", 1.27, -2.0, 2.2], ["Y", -0.17, 2.47, -2.19], ["Y", -2.58, 2.12, 0.58], ["Y", 2.6, 2.2, -0.06], ["Y", -2.58, -0.33, -2.25], ["Y", -0.03, 1.81, 2.93], ["Y", 2.66, -0.49, -2.32], ["Y", -0.02, -2.73, -2.3], ["O", -1.18, 0.95, -3.51], ["Y", 2.59, -0.48, 2.92], ["Y", 2.52, -3.04, 0.7]]}}}, "notes": {"on all the methods": ["Charges from +2 to −2 were calculated, in a supercell of 80 atoms whose images lie 10.6 Å apart. There, at one mean-value k-point, away from Γ, VASP relaxed 99 defect structures with PBEsol, and then, with r²SCAN, the best at each charge that the defect held. A relaxation stops, often at its first step in the second functional, once it is predicted to gain under 4 meV more in the first or 8 meV in the second (16 after its first step), and that gain is counted. One that runs out of steps may have up to 50 meV left. The size correction (after Kumagai and Oba) uses a static permittivity of 12.8. Of the structures in PBEsol, 52 began from random distortions on the reported site, at charges of +2, +1, 0, −1 and −2. Where PBEsol left other forms near the best there, the lowest few were relaxed in r²SCAN too. Last, nine in PBEsol began from the best structure of a nearby charge. That stage found no clearly lower state that is counted. Since the first supercell's size can decide between close structures, four more of them, at charges of −1 and −2, were relaxed in r²SCAN in a larger one too. No clearly lower state came of that. Each of two sites of Y had its own search through the charges. The numbers here are for the site Y2, on which the defect costs least in r²SCAN, to within 0.05 eV, at a charge of 0.", "The levels on the other site are only for information, and are from r²SCAN's energies in the first supercell, counted from HSE06's valence-band top. On Y1 it costs 0.09 eV more in mid-gap, and has (+2/+1) at 4.30 eV; (+1/0) at 5.10 eV.", "Only the nearest neighbours are listed, so longer bonds may be left out.", "An element's sites are numbered in the order in which the structure lists them.", "Every value leaves out spin–orbit coupling, which in r²SCAN hardly changes the host's gap. It is strong in the 5d shell of Ta, so any level or spin that involves that shell is less sure.", "The host was relaxed with its symmetry kept. On a coarser k-mesh that both codes took, VASP's gap with the supercell's PAW files differs from our DFT code's in HSE06 by −0.007 eV (−0.1%), and in DD-RSH-CAM by −0.018 eV (−0.3%).", "DD-RSH-CAM's share of exact exchange comes from the electronic permittivity in r²SCAN, and wasn't made self-consistent. Fitted to the screening in the random-phase approximation on r²SCAN's bands, its inverse range is 1.37 Å⁻¹.", "The search can still miss a lower structure. In 91 settled defects of a random sample, twelve further random starting structures at each charge that they held lowered the least energy at some Fermi level by over 0.1 eV in 11, in r²SCAN's first supercell. The median of those falls was 0.4 eV (17% of the gap), and the largest 1.9 eV. Counting unstable charges too, 27 of 424 states fell by over 0.1 eV. This record's values include no such further random structures.", "To scale any error here, 0.1 eV is 1.8% of this crystal's gap in HSE06. The tests and other runs of ours that the methods' notes cite mostly used earlier builds of the programs."], "on r²SCAN": ["Aligned by the mean electrostatic potential, HSE06's valence-band top lies 0.74 eV below r²SCAN's, and its conduction-band bottom 0.24 eV above r²SCAN's, whose gap is 4.67 eV with the supercell's settings. Unless it is said below, a deep level stays put while those edges move, so its depth changes by that edge's shift.", "With r²SCAN, VASP also relaxed the states that are stable or nearly so in a larger supercell, of 160 atoms whose images lie 15.0 Å apart, and corrected them likewise. That changed their energies by +0.05 eV at +2, +0.01 eV at +1, +0.04 eV at 0, +0.05 eV at −1 and +0.09 eV at −2. The results include those changes, while the structures and the relaxation that follows a capture are the first cell's. Any other charge takes the change of the nearest one that was repeated. Counting from the valence-band top, the first cell alone gave (+2/0) at 4.62 eV; (0/−1) at 5.14 eV; (−1/−2) at 5.63 eV.", "The level (+2/0) takes more than one electron at once, but there the charge +1 lies 0.00 eV higher, so near that a negative U isn't shown.", "At a charge of +2, it has 6 O at 1.99 to 2.12 Å, where Y had 6 O at 2.25 to 2.33 Å. At a charge of 0, it has 5 O at 1.97 to 2.31 Å, where Y had 6 O at 2.25 to 2.33 Å (of which 1 O is now 3.14 Å away), and lies 0.5 Å off the site. At a charge of −1, with one unpaired electron and 71% of the atoms' spin on one Ta, it has 5 O at 1.97 to 2.42 Å, where Y had 6 O at 2.25 to 2.33 Å (of which 1 O is now 3.23 Å away), and lies 0.6 Å off the site.", "At a charge of 0 the defect can capture a hole from the valence-band top, which frees 4.62 eV. The atoms then move, by 8.6 amu^½ Å in mass-weighted distance, and give 1.45 eV to phonons, so the emission peaks at 3.16 eV. Of that relaxation, 0.35 eV is the correction for the cell's size, mostly for the ions' polarisation beyond it. The motion and its forces are only those within the cell. By the forces that set off that motion, the phonons' mean energy is 43 meV. That makes the band 0.59 eV wide at half its height in the cold, and 0.71 eV at 300 K. The two states' parabolas cross 1.7 eV up, which is the classical barrier to capture without light. Any error in HSE06's gap passes into these energies. This capture is at the level (+1/0), 4.62 eV above the valence-band top and 1.04 eV below the conduction-band bottom. That isn't among the levels above, since the state at a charge of +1 misses being stable by 0.00 eV where it comes nearest. In that state, with one unpaired electron and 82% of the atoms' spin on one Ta, it has 6 O at 2.01 to 2.22 Å, where Y had 6 O at 2.25 to 2.33 Å. Stiff modes rule the phonons' mean energy, and far softer ones the atoms' motion, so that Huang–Rhys factor can't be trusted. This isn't the light of a transition within Ta's own d or f shells, which wasn't calculated. The hole is taken from its band's edge, though by this method it first traps itself in this crystal, by 0.51 eV, which would lower the zero-phonon line by as much. In our tests of an earlier version of this method in GaN, emission peaks were 0.15 to 0.9 eV too low, or 4 to 26% of its gap.", "Where Ta has a partly filled d or f shell, its levels are less sure, since r²SCAN misplaces such a shell.", "O₂ is taken as no richer than at 1000 K and 1 bar, and all else is at 0 K. With the Fermi level less than 3.57 eV above the valence-band top its energy is below zero, so it would form until it had pushed the Fermi level back.", "By this method, the last electron at a charge of −1 is bound hardly more deeply, if at all, than one that traps itself in the perfect crystal, which gains perhaps 0.41 eV with its self-interaction avoided. So it may belong or pass to the host, and that charge may not be stable. HSE06 often makes so wide a gap too narrow, by a few tenths of an eV or, in the widest, by over 2 eV, so levels may lie further from one edge or both than is given, and one just inside the true gap may be missed. The edges' error also passes into the formation energies of charged states, and of those with a shallow or localised carrier.", "The chemical potentials rest on energies at 0 K in r²SCAN, by our DFT code, of the elements, the host and any competing phases, each relaxed within its symmetry and searched for lower magnetic states in small cells. Those phases were picked from lists of known and predicted crystals by earlier calculations and learned potentials' estimates, so one may have been missed. Unmeasured cells that seem to be only the host with a little of the guest weren't counted."], "on HSE06": ["Our DFT code then relaxed the perfect cell and six of the defect's structures in HSE06, on the same lattice. The perfect cell's atoms hardly moved. The valence-band top and the gap of 5.65 eV are HSE06's by our DFT code for the crystal's own cell, whose atoms were relaxed likewise, but on a k-mesh and with its symmetry kept. That hardly changed the gap.", "At each structure's end our DFT code searched for a lower electronic state, with the net spin free. The atoms were held in that search, so it can miss a state that is lower only once they have moved. For the states that count it found none more than 0.03 eV lower.", "At a charge of −2 the defect was also relaxed from the structure and spin that it has in DD-RSH-CAM, which gave no clearly lower state that it holds tightly.", "With r²SCAN, VASP also relaxed the states that are stable or nearly so in a larger supercell, of 160 atoms whose images lie 15.0 Å apart, and corrected them likewise. That changed their energies by +0.05 eV at +2, +0.01 eV at +1, +0.04 eV at 0, +0.05 eV at −1 and +0.09 eV at −2. HSE06 wasn't run in that cell, and its energies at those charges are given the same changes. Any other charge takes the change of the nearest one that was repeated.", "As the Fermi level rises through the gap, the defect's charge goes from +2 to +1, then 0, then −1. (+2/+1) lies 4.66 eV above the valence-band top and 1.00 eV below the conduction-band bottom. (+1/0) lies 4.66 eV above the valence-band top and 0.99 eV below the conduction-band bottom. (0/−1) lies 5.20 eV above the valence-band top and 0.46 eV below the conduction-band bottom.", "Counting from the valence-band top, the study from r²SCAN's energies, in the same gap, has (+2/0) at 4.62 eV; (0/−1) at 5.15 eV.", "At a charge of +2, it has 6 O at 1.98 to 2.11 Å, where Y had 6 O at 2.25 to 2.33 Å. At a charge of +1, with one unpaired electron and 71% of the atoms' spin on one Ta, it has 6 O at 2.01 to 2.23 Å, where Y had 6 O at 2.25 to 2.33 Å. At a charge of 0, it has 5 O at 1.97 to 2.32 Å, where Y had 6 O at 2.25 to 2.33 Å (of which 1 O is now 3.15 Å away), and lies 0.5 Å off the site. At a charge of −1, with one unpaired electron and 64% of the atoms' spin on one Ta, it has 5 O at 1.96 to 2.44 Å, where Y had 6 O at 2.25 to 2.33 Å (of which 1 O is now 3.22 Å away), and lies 0.6 Å off the site.", "The defect's own relaxation in HSE06 gained 0.01 eV at +2, 0.01 eV at +1, 0.01 eV at 0, 0.03 eV at −1 and 0.04 eV at −2.", "At a charge of +1 the defect can capture a hole from the valence-band top, which frees 4.66 eV. The atoms then move, by 1.4 amu^½ Å in mass-weighted distance, and give 1.08 eV to phonons, so the emission peaks at 3.57 eV. Of that relaxation, 0.38 eV is the correction for the cell's size, mostly for the ions' polarisation beyond it. The motion and its forces are only those within the cell. By the forces that set off that motion, the phonons' mean energy is 74 meV, and so the Huang–Rhys factor is 15. That makes the band 0.67 eV wide at half its height in the cold, and 0.70 eV at 300 K. The two states' parabolas cross 3.0 eV up, which is the classical barrier to capture without light. Any error in HSE06's gap passes into these energies. Stiff modes rule the phonons' mean energy, so the Huang–Rhys factor is a lower bound. This isn't the light of a transition within Ta's own d or f shells, which wasn't calculated. This hybrid's light, as it's calculated here, wasn't checked against measurement.", "Where Ta has a partly filled d or f shell, its levels are less sure, since its starting structures and spins come from semilocal functionals, and a hybrid too can misplace such a shell.", "The charge +1 is stable by only 0.01 eV, which is within this method's error, so it may not be stable at all. In the study in r²SCAN, the last electron at a charge of −1 is bound hardly more deeply, if at all, than one that traps itself in the perfect crystal, which gains perhaps 0.41 eV with its self-interaction avoided. So it may belong or pass to the host, and that charge may not be stable. HSE06 often makes so wide a gap too narrow, by a few tenths of an eV or, in the widest, by over 2 eV, so levels may lie further from one edge or both than is given, and one just inside the true gap may be missed."], "on DD-RSH-CAM": ["Our DFT code then relaxed the perfect cell and six of the defect's structures in DD-RSH-CAM, on the same lattice. The perfect cell's atoms moved by up to 0.01 Å, which gained 0.03 eV, and the defect's structures were given the same moves beforehand. The valence-band top and the gap of 7.08 eV are DD-RSH-CAM's by our DFT code for the crystal's own cell, whose atoms were relaxed likewise, but on a k-mesh and with its symmetry kept. That hardly changed the gap. DD-RSH-CAM's share of exact exchange falls from 100% at short range to 27% at long range, which is the inverse of the crystal's electronic permittivity, and is half way between at 0.3 Å.", "At each structure's end our DFT code searched for a lower electronic state, with the net spin free. The atoms were held in that search, so it can miss a state that is lower only once they have moved. For the states that count it found none more than 0.03 eV lower.", "At a charge of −2 the defect was also relaxed from the structure and spin that it has in HSE06, which gave no clearly lower state that it holds tightly.", "With r²SCAN, VASP also relaxed the states that are stable or nearly so in a larger supercell, of 160 atoms whose images lie 15.0 Å apart, and corrected them likewise. That changed their energies by +0.05 eV at +2, +0.01 eV at +1, +0.04 eV at 0, +0.05 eV at −1 and +0.09 eV at −2. DD-RSH-CAM wasn't run in that cell, and its energies at those charges are given the same changes. Any other charge takes the change of the nearest one that was repeated.", "As the Fermi level rises through the gap, the defect's charge goes from +2 to +1, then 0, then −1, then −2. (+2/+1) lies 5.64 eV above the valence-band top and 1.44 eV below the conduction-band bottom. (+1/0) lies 5.73 eV above the valence-band top and 1.35 eV below the conduction-band bottom. (0/−1) lies 6.26 eV above the valence-band top and 0.82 eV below the conduction-band bottom. (−1/−2) lies 6.84 eV above the valence-band top and 0.24 eV below the conduction-band bottom.", "Counting from the valence-band top, the study from r²SCAN's energies, in HSE06's gap of 5.7 eV, has (+2/0) at 4.62 eV; (0/−1) at 5.15 eV. That puts (+2/0) 1.03 eV and (0/−1) 0.51 eV below HSE06's conduction-band bottom.", "At a charge of +2, it has 6 O at 1.97 to 2.09 Å, where Y had 6 O at 2.25 to 2.32 Å. At a charge of +1, with one unpaired electron and 74% of the atoms' spin on one Ta, it has 6 O at 2.00 to 2.22 Å, where Y had 6 O at 2.25 to 2.32 Å. At a charge of 0, it has 5 O at 1.96 to 2.31 Å, where Y had 6 O at 2.25 to 2.32 Å (of which 1 O is now 3.19 Å away), and lies 0.5 Å off the site. At a charge of −1, with one unpaired electron and 70% of the atoms' spin on one Ta, it has 5 O at 1.96 to 2.43 Å, where Y had 6 O at 2.25 to 2.32 Å (of which 1 O is now 3.23 Å away), and lies 0.6 Å off the site. At a charge of −2, it has 4 O at 1.93 to 2.24 Å, where Y had 6 O at 2.25 to 2.32 Å (of which 2 O are now 3.08 to 3.43 Å away), and lies 0.8 Å off the site.", "The defect's own relaxation in DD-RSH-CAM gained 0.04 eV at +2, 0.02 eV at +1, 0.04 eV at 0, 0.06 eV at −1 and 0.10 eV at −2.", "At a charge of +1 the defect can capture a hole from the valence-band top, which frees 5.64 eV. The atoms then move, by 1.5 amu^½ Å in mass-weighted distance, and give 1.25 eV to phonons, so the emission peaks at 4.39 eV. Of that relaxation, 0.39 eV is the correction for the cell's size, mostly for the ions' polarisation beyond it. The motion and its forces are only those within the cell. By the forces that set off that motion, the phonons' mean energy is 75 meV, and so the Huang–Rhys factor is 17. That makes the band 0.72 eV wide at half its height in the cold, and 0.76 eV at 300 K. The two states' parabolas cross 3.8 eV up, which is the classical barrier to capture without light. Any error in DD-RSH-CAM's gap passes into these energies. Stiff modes rule the phonons' mean energy, so the Huang–Rhys factor is a lower bound. This isn't the light of a transition within Ta's own d or f shells, which wasn't calculated. This hybrid's light, as it's calculated here, wasn't checked against measurement.", "Where Ta has a partly filled d or f shell, its levels are less sure, since its starting structures and spins come from semilocal functionals, and a hybrid too can misplace such a shell. That near the conduction-band bottom, and at so high a charge, (−1/−2) may not lie in the gap at all, given the error of the correction for the cell's size.", "The charge +1 is stable by only 0.05 eV, which is within this method's error, so it may not be stable at all. In the study in r²SCAN, the last electron at a charge of −1 and −2 is bound hardly more deeply, if at all, than one that traps itself in the perfect crystal, which gains perhaps 0.41 eV with its self-interaction avoided. So it may belong or pass to the host, and those charges may not be stable. In our tests on oxides of Zn, Cd or main-group metals, DD-RSH-CAM's gap was usually wider than the measured one, in nine of them by 0.7 eV on average. So this gap may be too wide, and levels may lie nearer one edge or both than is given."]}, "run_times": ["HSE06 single point, with a search for lower states, in our DFT code, 2 runs (80 atoms): 170 to 388 s each on 8 vCPUs (AMD EPYC).", "HSE06 relaxation, with a search for lower states, in our DFT code, 7 runs (80 atoms): 232 to 2,550 s each on 8 vCPUs (AMD EPYC, Intel Xeon).", "HSE06 band edges of the host in our DFT code (40 atoms): 54 s on 16 vCPUs (AMD EPYC).", "HSE06 relaxation of the host's own cell in our DFT code (40 atoms): 318 s on 8 vCPUs (Intel Xeon).", "HSE06 band edges of the host in our DFT code (40 atoms): 151 s on 8 vCPUs (Intel Xeon).", "DD-RSH-CAM single point, with a search for lower states, in our DFT code, 2 runs (80 atoms): 250 to 528 s each on 8 vCPUs (AMD EPYC).", "DD-RSH-CAM relaxation, with a search for lower states, in our DFT code, 7 runs (80 atoms): 414 to 3,066 s each on 8 vCPUs (AMD EPYC, Intel Xeon).", "DD-RSH-CAM band edges of the host in our DFT code (40 atoms): 93 s on 16 vCPUs (AMD EPYC).", "DD-RSH-CAM relaxation of the host's own cell in our DFT code (40 atoms): 278 s on 8 vCPUs (AMD EPYC).", "DD-RSH-CAM band edges of the host in our DFT code (40 atoms): 675 s on 8 vCPUs (Intel Xeon).", "HSE06 single point of a reference in our DFT code, 2 runs (1 to 2 atoms): 27 to 32 s each on 8 vCPUs (AMD EPYC).", "r²SCAN single point, with a search for lower states, in our DFT code, 4 runs (80 atoms): 51 to 518 s each on 8 vCPUs (AMD EPYC, Intel Xeon).", "r²SCAN single point of a reference in our DFT code, 2 runs (1 to 2 atoms): 4 to 11 s each on 8 vCPUs (AMD EPYC, Intel Xeon).", "G₀W₀ of the host in our DFT code (40 atoms): 73 s on 16 vCPUs (Intel Xeon).", "G₀W₀ of a doped supercell in our DFT code, 2 runs (80 atoms): 171 to 506 s each on 16 vCPUs (Intel Xeon)."]}